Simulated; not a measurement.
{"formula": "LaBiOS2", "space_group": "P4/nmm", "property": "point defect", "of": {"defect": "O vacancy"}, "method": {"name": "HSE06 supercell at one k-point, with the atoms held where r²SCAN+rVV10 left them after a search in PBEsol, and corrected for its size", "program": "VASP 6.6.1, with our DFT code for the band gap and the permittivities, and pydefect 0.10.1 for the correction", "known_error": "Seven anion vacancies' levels were 0.5 eV from measured ones on average."}, "notes": ["Charges from +2 to 0 were calculated, in a supercell of 80 atoms whose images lie 11.4 Å apart. There, at one mean-value k-point, away from Γ, VASP relaxed five defect structures with PBEsol, and then, with r²SCAN+rVV10, the best at each charge that the defect held. A relaxation stops, often at its first step in the second functional, once it is predicted to gain under 4 meV more in the first or 8 meV in the second, and that gain is counted. One that runs out of steps may have up to 50 meV left. The size correction (after Kumagai and Oba) uses a static permittivity taken as 20 to over 200 by axis. In our DFT code's perturbation theory with r²SCAN a polar vibration is imaginary, at 80i cm⁻¹, so the crystal has no static permittivity of its own, and that vibration is taken as real and very soft.", "A shallow level's depth isn't the hybrid's own, since the model takes its mass and permittivity from the study in r²SCAN.", "The remaining notes are on the crystal's structure and ground state.", "The ground state's two gaps alone don't show whether spin–orbit coupling has inverted the bands.", "Without spin–orbit coupling, the gap in r²SCAN+rVV10 of a compound of Pb, Bi or Po can be far wider than the real one, as it is in PbTe and Bi₂Te₃.", "With spin–orbit coupling a gap in r²SCAN+rVV10 is usually too narrow, unless the bands are inverted, so it needn't be nearer the real one than the gap without."], "caution": "Some of these results are doubtful; see the notes after them.", "structure": {"origin_choice": 2, "cell": {"a": 4.031, "c": 13.976}, "sites": [["La", "2c", 0.25, 0.25, 0.0895], ["Bi", "2c", 0.25, 0.25, 0.6303], ["O", "2a", 0.75, 0.25, 0], ["S", "2c", 0.25, 0.25, 0.3902], ["S", "2c", 0.25, 0.25, 0.8084]], "relaxed_in": "r²SCAN+rVV10", "starting_structure": "a calculated one from the Materials Project"}, "values": {"host_band_gap_eV": 1.24, "stable_charges": [2, 1, 0], "further_charges_may_be_stable": true, "transition_levels": [{"charges": "+2/+1", "above_valence_band_eV": 1.24, "below_conduction_band_eV": 0.0, "kind": "shallow donor"}, {"charges": "+1/0", "above_valence_band_eV": 1.24, "below_conduction_band_eV": 0.0, "kind": "shallow donor"}]}, "ground_state": {"method": "r²SCAN+rVV10", "program": "our DFT code", "energy_above_hull_meV_per_atom": 0, "magnetic_order": "none"}, "notes_on_the_results": {"notes": ["The perfect crystal gains by a distortion that a defect or a carrier set off in another calculation, so it is probably unstable at 0 K, and these numbers are for the undistorted form.", "VASP then ran HSE06 on two of the defect's structures and on the perfect cell, with the atoms held. Those are the states that were stable in r²SCAN or might become so, and the hybrid hasn't tested any other charge. The valence-band top is the perfect cell's highest level, moved by r²SCAN's step from its k-point to the true top, and the gap of 1.2 eV is HSE06's by our DFT code. These values leave out spin–orbit coupling, which narrows the ground state's gap by 0.54 eV.", "As the Fermi level rises through the gap, the defect's charge goes from +2 to +1, then 0. (+2/+1) is shallow: no deeper state of its electron was found, and a hydrogen-like model with a calculated band mass of 0.25 free-electron masses binds it by under 0.01 eV. (+1/0) is shallow: no deeper state of its electron was found, and a hydrogen-like model with a calculated band mass of 0.25 free-electron masses binds it by under 0.01 eV. No negative state was found to be stable in the gap.", "Counting from the valence-band top, the study from r²SCAN+rVV10's energies, in the same gap, has (+2/+1) shallow, under 0.01 eV from the conduction-band bottom by a hydrogen-like model; (+1/0) shallow, under 0.01 eV from the conduction-band bottom by a hydrogen-like model.", "At a charge of +2, its 4 nearest La (at first 2.37 Å away) move about 0.25 Å outwards, and its 4 nearest O (at first 2.85 Å away) move about 0.2 Å inwards.", "In HSE06 some of the charge is in a band at a charge of +1, so that state is left out.", "No run was made at a negative charge, since the search stops where PBEsol shows no level of the defect's own for more electrons, so such a state isn't ruled out.", "These further numbers aren't settled. A state at a charge of +1 isn't counted, since some of the charge is in a band. If it is counted, then by HSE06's own states, at +2 and +1, (+2/+1) lies 0.46 eV inside the conduction band. The energy of so spread an electron depends on the cell. At its one k-point, the perfect crystal's lowest empty level lies 0.78 eV above the conduction-band bottom, and the electron gains up to 0.07 eV by exchange with itself.", "The remaining notes are on the crystal's structure and ground state.", "Learned potentials relaxed some other structures of this formula and put them higher, and DFT didn't calculate them, so one may still be lower."]}, "run_times": {"this_property": ["Our DFT code, r²SCAN single point, 2 runs (10 atoms): 9 s (36 k-points) and 12 s (243 k-points) on 4 vCPUs (AMD EPYC).", "Our DFT code, r²SCAN single point with band energies, 6 runs (10 atoms): from 8 s (36 k-points, bands at 7 k-points) to 15 s (36 k-points, bands at 41 k-points) on 4 vCPUs (AMD EPYC), summing to 61 s.", "Our DFT code, HSE06 single point with band energies (10 atoms, 98 k-points, bands at 1 k-point): 63 s on 16 vCPUs (AMD EPYC).", "Our DFT code, r²SCAN DFPT Γ-point phonons, permittivity and Born charges with their ground state (10 atoms, 128 k-points, 1,024-point k-mesh for the density and further k-points of its own for the field's response): 54 s on 16 vCPUs (AMD EPYC).", "pydefect, finite-size charge corrections, 6 runs: 3 to 6 s each on 4 vCPUs, summing to 29 s.", "Its runs, timed or not, include those on the perfect crystal, and the semilocal search for the defect's structures."]}}